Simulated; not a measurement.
{"property": "XPS core-level shifts at a defect", "host": "zinc-blende GaP", "formula": "GaP", "space_group": "F-43m", "defect": "Ir on a site of Ga", "symbol": "Ir_Ga(+2)", "charge": 2, "series": ["Core-level shifts of the host's atoms around a guest on a site of Ga in zinc-blende GaP"], "method": "Every value is calculated by DFT, and not measured, in the plane-wave PAW program VASP 6.6.1. The cell has 216 sites, on a lattice from r²SCAN in our DFT code, with one mean-value k-point, a cutoff of 410 eV, a finer grid for the density than usual and the PAW files Ga_GW, Ir and P_GW. The Ga that gets a hole has Ga_d_GW instead, whose d shell is in the valence, both with the hole and without, but not in the relaxation or the table of atoms. The start is the lowest state of this charge in an earlier search of many sites, shapes and spins, in r²SCAN and HSE06. Its relaxation is in the meta-GGA r²SCAN, as a closed shell. That state's bonds, charges and core levels are used to choose at most three atoms, within 5.5 Å of the defect. On that structure, r²SCAN, the screened hybrid HSE06 and the GGA PBEsol give each one's binding energy as the difference of two total energies (ΔSCF), without and with a whole core hole. Its electron leaves the cell, the valence electrons relax, and the atoms and the other core electrons are held. The hole has no spin, and there is no spin–orbit coupling. Such an energy holds a constant of the PAW file, so only its shift is given, from a reference in the same supercell. Our own code aligns each cell with the perfect one by its far atoms' core levels, and takes out the potential of a charged defect's images, as Kumagai and Oba's point charges (Phys. Rev. B 89, 195205) in the crystal's calculated static permittivity. Bader charges are from critic2, with the smooth valence density summed in the whole density's basins, so they can differ from all-electron ones. The warm-ups start from neutral atoms' density, which in a charged cell draws a harmless warning from VASP's mixer (BRMIX).", "definitions": "A positive shift is to a higher binding energy. It's that between two peaks of one sample, with one Fermi level, in the limit of few defects. A defect that moves the Fermi level also moves all the peaks together, which isn't counted. A charged defect's own potential is counted, with no screening by free carriers or by a nearby defect of the other sign. The initial-state part is from the Kohn–Sham core level in the ground state, and the screening part is the rest, which is negative where the electrons screen the hole better than at the reference. The final state is the one that an SCF with a closed shell reached, and there are no satellites, widths or intensities. Few atoms lie beside a dilute defect, so a shift doesn't show that its peak could be seen. A small v is a vacancy.", "lab_check": "This method missed its lab check, whose mark was a mean miss of 25%. On 36 shifts of a host's atom with one or two known bonds changed, r²SCAN's mean miss was 0.63 eV, or 56% of the measured shifts' mean size (59% in HSE06 and 52% in PBEsol). Of the 34 that were measured at 0.3 eV or more, it gave 33 the right sign and 1 almost no shift, but it gave the smaller shift of Si–H in silicon the wrong sign. All are lines of O, C, Si, Ge or As, so no metal's line was checked, and none was measured at a lone defect in a bulk crystal. They are of the same bond at a surface, at an interface or in a film, where its strain, screening and charge differ. Our shift was too large in 13 of the 14 where our defect was charged (mostly O–H), and too small in 15 of the 22 where it was neutral. On 6 shifts between two forms of a guest, mostly in heavily doped or implanted samples, r²SCAN's mean miss was 2.55 eV (89%), with every sign right. Most of that miss is from two shifts in SiO₂ between forms of opposite charge, which it made about 2.5 times too large.", "known_error": "In our tests in r²SCAN, a cell about twice as large moved 35 shifts at 16 charged defects by a mean 0.02 eV (1.5% of their mean size) and at most 0.08, and 12 shifts at 6 neutral ones by a mean 0.04 eV (6%) and at most 0.15, at a deep defect in silicon. A cutoff of 600 eV with harder PAW files for the light elements moved 20 shifts by a mean 0.01 eV (0.7%). Like atoms' core levels in the perfect cells differ by up to 0.04 eV, and mostly by under 0.01, so a shift of under 0.1 eV means little. Searching 47 defects again, with three times the random moves, found a state that was over 0.1 eV lower at 5 of their 154 stable charges (3%), all in oxides.", "notes": ["Ir's own line isn't given, as this defect is the reference for Ir's other forms in this crystal.", "With one k-point, atoms that should be alike beside a deep defect in silicon can differ in their places and shifts, and the most shifted of them is the one given. This host has shown the same error.", "In our tests on a few gas molecules, the frozen core of this PAW file for P made P 2p shifts about 8% larger than all-electron ΔSCF's in PySCF."], "lines": [{"line": "P 2p", "atom": "P2", "which": "the P whose bonds the defect changes most, or one of several such, which is on or near a site of its own, 2.3 Å from the nearest part of the defect", "neighbours_in_r²SCAN": "1 Ir at 2.27 Å and 3 Ga at 2.43 Å", "Bader_charge_in_r²SCAN_e": -0.43, "against": "the line of P in the perfect crystal", "note": "With the hole the lowest empty level lies only 0.16 eV in r²SCAN and 0.09 eV in PBEsol above the highest filled one, at this k-point, and the far atoms feel only part of the charge that they do of a hole in the perfect crystal (66% in r²SCAN, 72% in HSE06 and 62% in PBEsol). So some charge may have fallen towards that hole, or another final state may lie close by, and this shift is less sure.", "shift_eV": {"r²SCAN": 1.05, "HSE06": 1.17, "PBEsol": 0.95}, "agreement_between_methods": "The three methods agree on the sign. They span 0.22 eV, or 21% of their mean size.", "parts_in_r²SCAN_eV": {"initial_state": 1.3, "screening": -0.25}, "alignment_and_images_included_in_r²SCAN_eV": 0.38, "reference_sites_in_r²SCAN": [{"neighbours": "4 Ga at 2.36 Å", "Bader_charge_e": -0.8}]}, {"line": "Ga 2p", "atom": "Ga6", "which": "of the Ga at and around the defect, the one with the largest initial-state shift, which is on or near a site of its own, 3.9 Å from the nearest part of the defect", "neighbours_in_r²SCAN": "4 P at 2.35 to 2.43 Å", "Bader_charge_in_r²SCAN_e": 0.78, "against": "the line of Ga in the perfect crystal", "shift_eV": {"r²SCAN": 0.48, "HSE06": 0.52, "PBEsol": 0.43}, "agreement_between_methods": "The three methods agree on the sign. They span 0.09 eV, or 19% of their mean size.", "parts_in_r²SCAN_eV": {"initial_state": 0.55, "screening": -0.07}, "alignment_and_images_included_in_r²SCAN_eV": 0.37, "reference_sites_in_r²SCAN": [{"neighbours": "4 P at 2.36 Å", "Bader_charge_e": 0.8}]}], "structure_in_r²SCAN": {"shape": "One Ir lies on a 4-fold site of Ga, with 4 P at 2.27 Å.", "largest_force_eV_per_Å": 0.02, "triplet_above_the_closed_shell_at_this_structure_and_k_point_eV": 0.67, "nearest_and_most_shifted_atoms": {"columns": "atom, x, y and z (Å from the defect's middle), Bader charge (e), and initial-state shift (eV; Ga 2p and P 2p) from its own site in the perfect crystal, or for one of the defect's own atoms from its reference. The initial-state shifts of Ga are rough here, with the d shell frozen, which has moved them by up to 0.6 eV, or more than their size", "rows": ["Ir1 0.000 0.000 0.000 -0.23 –", "P2 -1.308 1.309 -1.309 -0.43 +1.30", "P3 1.302 -1.300 -1.333 -0.45 +1.26", "P4 1.302 1.333 1.300 -0.45 +1.26", "P5 -1.333 -1.301 1.302 -0.45 +1.26", "Ga6 2.724 -2.723 0.027 +0.78 +0.58", "Ga7 2.724 -0.026 2.724 +0.78 +0.58", "Ga8 0.027 -2.724 2.724 +0.78 +0.58", "Ga9 -0.052 -2.727 -2.750 +0.78 +0.56", "Ga10 -2.750 -2.727 -0.052 +0.78 +0.56", "Ga11 -0.052 2.750 2.727 +0.78 +0.56", "Ga12 -2.749 0.052 2.728 +0.78 +0.56", "Ga13 2.728 0.053 -2.750 +0.78 +0.56", "Ga14 2.728 2.751 -0.052 +0.78 +0.56", "Ga15 -2.742 2.742 0.033 +0.78 +0.57", "Ga16 0.033 2.742 -2.742 +0.78 +0.57"]}, "primitive_cell_Å": ["2.7260 -2.7260 0.0000", "-2.7260 0.0000 -2.7260", "2.7260 2.7260 0.0000"], "supercell_matrix": [[-3, -6, -3], [-3, 0, 3], [-3, 0, -3]], "nearest_image_Å": 16.4}, "run_times": ["r²SCAN relaxation in VASP, with core levels and a triplet's single point (216 atoms): 1,251 s on 16 vCPUs (AMD EPYC).", "r²SCAN relaxation of the perfect cell in VASP, with core levels (216 atoms): 505 s on 16 vCPUs (AMD EPYC).", "r²SCAN single point in VASP, and its Bader charges in critic2, 2 runs (216 atoms): 823 to 1,299 s each on 16 vCPUs (AMD EPYC).", "r²SCAN single points without a core hole and with each, in VASP, from a semilocal warm-up, 4 runs (216 atoms): 912 to 1,631 s each on 16 vCPUs (AMD EPYC, Intel Xeon).", "HSE06 single point without a core hole, in VASP, from a semilocal warm-up, 4 runs (216 atoms): 1,480 to 2,481 s each on 16 vCPUs (AMD EPYC).", "HSE06 single point with a core hole, in VASP, from a semilocal warm-up, 4 runs (216 atoms): 1,848 to 2,580 s each on 16 vCPUs (AMD EPYC, Intel Xeon).", "PBEsol single points without a core hole and with each, in VASP, from a semilocal warm-up, 4 runs (216 atoms): 366 to 1,069 s each on 16 vCPUs (AMD EPYC).", "PBEsol single point without a core hole, in VASP, from a semilocal warm-up (216 atoms): 176 s on 16 vCPUs (Intel Xeon)."]}